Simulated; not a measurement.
{"material": "amorphous Hf₇₆La₁₉Si₅ oxide", "family": "amorphous high-κ oxides", "design": {"base": "Hf", "second": "La", "second_percent": 19, "third": "Si", "third_percent": 5, "fourth": null, "fourth_percent": 0, "nitrogen": 0}, "nominal_atomic_percent": {"Hf": 26.16, "La": 6.54, "O": 65.58, "Si": 1.72}, "method": "One cell of this glass, which learned potentials quenched from the melt and DFT then relaxed. One cell's values scatter about the glass's. Springs kept the hot anions from pairing. So fast a quench leaves more disorder than a real glass has, and the composition may really crystallise or unmix. VASP then calculated the cells in r²SCAN+rVV10 at one k-point, without spin. A cell counts as relaxed if no force is over 0.15 eV/Å. A learned potential proposes how the ions follow a strain or a field, and directions in which it slides are pinned. That can leave one cell's modulus a fifth too high. The moduli are Voigt's averages, an upper bound. Neighbours are counted within 1.32 times the cation's usual distance to its three nearest anions, and their means are over the cations. The mean bond length averages each kind of bond's median. The formation energy is from the elements' crystals and molecules, whose runs had their own cutoff and k-meshes, with no correction. The electrons' responses are plain r²SCAN's. The spectrum is of independent electrons on a finer mesh, with the empty bands raised by HSE06's shift. Tauc's line is fitted where α is 30,000 to 200,000 per cm, and no gap is given where it ends well below the cells' lowest transitions. The index is at 633 nm, from ε∞ in a finite field, with that spectrum's dispersion.", "check_against_measurements": {"summary": "Against measurements on dense films and bulk glasses of oxides and oxynitrides, this method's mean error, and its root-mean-square error in a change, were: density 1% low and 5% (45 cases); Young's modulus 18% low and 21% (29 cases); index 1% high and 3% (34 cases); dielectric constant κ 3% low and 37% (76 cases); Tauc gap 13% low and 23% (31 cases, and 1 with no value). Over amorphous materials of all sorts, they were 1% high and 2% for 50 bond lengths, and 1% high and 13% for 53 coordination numbers. No formation energy or thermal conductivity was compared.", "properties": {"density": {"bar": "met", "least_change_taken_as_resolved": "12%"}, "Young's modulus": {"bar": "missed, with an error in a change of 21% (23% among films), against a bar of 11% and 64% for predicting no change", "least_change_taken_as_resolved": "26%"}, "refractive index": {"bar": "missed, with an error in a change of 4.1% among films, against a bar of 3.5% and 19% for predicting no change", "least_change_taken_as_resolved": "7%"}, "dielectric constant κ": {"bar": "missed, with an error in a change of 37% (45% among films), against a bar of 15% and 90% for predicting no change", "least_change_taken_as_resolved": "57%"}, "Tauc gap": {"bar": "missed, with an error in a change of 23%, against a bar of 9% and 39% for predicting no change", "least_change_taken_as_resolved": "26%"}, "mean bond length": {"bar": "missed, with an error in a change of 2.7% among films, against a bar of 2% and 22% for predicting no change", "least_change_taken_as_resolved": "4%"}, "mean coordination number": {"bar": "missed, with an error in a change of 13% (15% among films), against a bar of 10% and 69% for predicting no change", "least_change_taken_as_resolved": "17%"}}}, "atoms_in_the_cell": {"Hf": 26, "La": 8, "O": 66, "Si": 1}, "density_g_per_cm3": 8.833, "youngs_modulus_gpa": 148.283, "mean_coordination": 6.857, "mean_bond_length_angstrom": 2.233, "formation_energy_ev_per_atom": -3.773, "static_dielectric_constant": 21.598, "refractive_index": 2.102, "tauc_gap_ev": 5.541, "bulk_modulus_gpa": 124.265, "shear_modulus_gpa": 56.983, "electronic_dielectric_constant": 4.297, "hse06_gap_between_levels_at_gamma_ev": 5.57, "failures": [], "structure_from_the_learned_potential": {"cubic_cell_side_angstrom": 10.888, "positions_angstrom": {"Hf": [[5.495, 6.782, 10.316], [10.638, 8.921, 8.087], [2.263, 5.413, 0.311], [0.4, 6.508, 2.841], [1.563, 3.72, 8.16], [6.631, 1.256, 1.419], [3.084, 5.703, 4.861], [4.405, 10.337, 10.876], [10.206, 3.85, 0.988], [8.208, 6.576, 2.214], [6.723, 1.176, 7.607], [10.244, 6.062, 9.391], [10.189, 5.594, 5.932], [2.426, 1.909, 0.276], [7.797, 7.397, 7.828], [0.062, 9.096, 5.126], [9.771, 1.271, 9.9], [4.89, 2.485, 5.023], [5.113, 8.938, 7.886], [3.633, 7.744, 2.216], [2.448, 7.01, 7.896], [7.419, 4.14, 10.133], [9.911, 0.409, 2.956], [2.544, 10.704, 3.375], [6.438, 6.22, 4.802], [10.457, 1.635, 6.632]], "La": [[7.078, 9.839, 4.873], [2.861, 0.557, 7.664], [0.908, 9.351, 0.508], [1.296, 2.962, 3.959], [8.165, 3.32, 4.029], [8.089, 9.306, 0.135], [4.883, 4.345, 8.065], [5.046, 4.19, 1.979]], "O": [[0.534, 5.405, 7.702], [1.608, 2.494, 6.516], [5.458, 4.706, 10.512], [0.665, 9.802, 3.173], [0.404, 2.118, 0.216], [4.659, 6.427, 3.647], [4.574, 1.378, 0.791], [0.196, 2.212, 8.488], [7.871, 0.771, 10.64], [6.871, 1.618, 5.644], [4.556, 9.946, 6.171], [9.95, 10.644, 1.075], [6.122, 10.166, 1.098], [0.018, 1.157, 4.648], [3.54, 7.483, 5.981], [4.296, 8.34, 0.046], [8.248, 5.506, 5.337], [9.197, 8.492, 6.748], [1.898, 1.293, 2.216], [6.869, 10.093, 7.22], [3.515, 3.88, 4.063], [6.922, 5.827, 8.931], [9.177, 3.16, 10.188], [9.219, 7.904, 9.34], [7.348, 7.72, 3.649], [2.756, 5.378, 9.26], [6.585, 8.372, 9.251], [3.054, 9.713, 1.685], [1.738, 7.216, 1.238], [0.867, 7.529, 9.352], [0.994, 4.76, 1.896], [8.809, 1.243, 7.843], [9.593, 5.122, 2.729], [10.56, 10.295, 9.522], [2.504, 0.07, 10.268], [4.076, 6.155, 1.047], [3.014, 9.012, 8.145], [7.887, 0.648, 2.894], [9.909, 7.646, 1.738], [9.923, 2.493, 2.538], [4.524, 6.971, 8.445], [3.409, 1.204, 4.561], [6.936, 7.171, 0.8], [8.994, 5.458, 0.124], [2.139, 9.706, 5.229], [0.546, 4.645, 10.255], [7.142, 3.205, 1.051], [0.201, 10.506, 6.837], [2.901, 2.603, 9.171], [5.863, 2.318, 3.253], [9.118, 5.845, 7.743], [10.357, 7.234, 4.528], [9.282, 9.998, 4.451], [5.011, 10.74, 8.958], [6.35, 7.61, 6.382], [6.962, 5.133, 3.07], [6.704, 2.922, 8.732], [2.921, 5.094, 6.799], [4.742, 2.013, 7.035], [4.18, 9.142, 3.816], [0.867, 7.834, 6.716], [5.538, 4.496, 5.62], [2.23, 7.186, 3.62], [3.041, 3.699, 0.876], [9.991, 3.516, 5.748], [1.042, 5.222, 4.684]], "Si": [[3.581, 8.966, 5.331]]}}, "structure_relaxed_by_dft": {"cubic_cell_side_angstrom": 10.872, "positions_angstrom": {"Hf": [[5.485, 6.763, 10.301], [10.631, 8.892, 8.067], [2.258, 5.405, 0.314], [0.393, 6.514, 2.833], [1.544, 3.725, 8.191], [6.617, 1.262, 1.425], [3.069, 5.701, 4.854], [4.391, 10.33, 10.871], [10.196, 3.836, 0.994], [8.195, 6.564, 2.213], [6.726, 1.179, 7.598], [10.227, 6.044, 9.379], [10.177, 5.592, 5.927], [2.429, 1.908, 0.277], [7.787, 7.363, 7.81], [0.061, 9.093, 5.117], [9.758, 1.262, 9.892], [4.878, 2.486, 5.017], [5.101, 8.922, 7.873], [3.633, 7.739, 2.202], [2.446, 6.984, 7.884], [7.417, 4.138, 10.118], [9.911, 0.415, 2.946], [2.526, 10.69, 3.369], [6.419, 6.218, 4.795], [10.463, 1.637, 6.623]], "La": [[7.064, 9.823, 4.87], [2.857, 0.562, 7.653], [0.899, 9.341, 0.504], [1.291, 2.958, 3.958], [8.148, 3.307, 4.032], [8.072, 9.292, 0.122], [4.86, 4.306, 8.073], [5.04, 4.188, 1.983]], "O": [[0.536, 5.408, 7.689], [1.585, 2.505, 6.517], [5.451, 4.681, 10.496], [0.655, 9.769, 3.149], [0.409, 2.127, 0.222], [4.646, 6.415, 3.625], [4.555, 1.39, 0.792], [0.208, 2.18, 8.492], [7.841, 0.779, 10.611], [6.867, 1.622, 5.633], [4.55, 9.935, 6.164], [9.929, 10.663, 1.05], [6.112, 10.159, 1.11], [0.06, 1.118, 4.645], [3.543, 7.469, 5.972], [4.313, 8.333, 0.066], [8.239, 5.531, 5.338], [9.193, 8.455, 6.722], [1.866, 1.281, 2.207], [6.867, 10.08, 7.21], [3.508, 3.876, 4.062], [6.896, 5.808, 8.916], [9.171, 3.154, 10.171], [9.199, 7.876, 9.313], [7.327, 7.715, 3.647], [2.749, 5.35, 9.246], [6.577, 8.349, 9.227], [3.055, 9.711, 1.678], [1.735, 7.213, 1.229], [0.868, 7.513, 9.341], [0.983, 4.767, 1.883], [8.807, 1.242, 7.832], [9.582, 5.118, 2.727], [10.529, 10.264, 9.505], [2.492, 0.072, 10.245], [4.065, 6.142, 1.022], [3.0, 9.001, 8.127], [7.891, 0.669, 2.885], [9.881, 7.658, 1.722], [9.93, 2.491, 2.557], [4.503, 6.956, 8.447], [3.391, 1.208, 4.553], [6.931, 7.16, 0.795], [8.989, 5.45, 0.127], [2.134, 9.689, 5.22], [0.552, 4.62, 10.222], [7.157, 3.208, 1.067], [0.204, 10.486, 6.831], [2.91, 2.602, 9.162], [5.848, 2.303, 3.244], [9.095, 5.797, 7.744], [10.338, 7.232, 4.516], [9.267, 10.001, 4.447], [5.006, 10.721, 8.953], [6.331, 7.598, 6.376], [6.955, 5.13, 3.074], [6.713, 2.924, 8.708], [2.911, 5.094, 6.791], [4.738, 2.009, 7.025], [4.184, 9.125, 3.805], [0.872, 7.808, 6.691], [5.527, 4.489, 5.605], [2.223, 7.192, 3.611], [3.02, 3.695, 0.902], [9.975, 3.503, 5.717], [1.039, 5.229, 4.675]], "Si": [[3.578, 8.951, 5.319]]}}, "run_times": ["melt and quench on the learned potential PET-MAD-S 1.6 (with VASP's single points, to correct its pressure), 6 runs (99 to 101 atoms): 4,861 to 7,745 s each on 4 vCPUs (AMD EPYC, Intel Xeon).", "r²SCAN+rVV10 relaxation in VASP, 6 runs (99 to 101 atoms): 442 to 1,545 s each on 16 vCPUs (AMD EPYC, Intel Xeon).", "r²SCAN response to a field in VASP, 4 runs (99 to 101 atoms): 1,704 to 5,478 s each on 16 vCPUs (AMD EPYC).", "r²SCAN+rVV10 force constants in VASP, 4 runs (99 to 101 atoms): 669 to 1,116 s each on 16 vCPUs (AMD EPYC, Intel Xeon).", "r²SCAN+rVV10 elastic constants in VASP, 6 runs (99 to 101 atoms): 1,174 to 3,517 s each on 16 vCPUs (AMD EPYC, Intel Xeon).", "HSE06 levels in VASP, 4 runs (99 to 101 atoms): 296 to 371 s each on 16 vCPUs (AMD EPYC).", "r²SCAN optical spectrum in VASP, 4 runs (99 to 101 atoms): 688 to 1,186 s each on 16 vCPUs (AMD EPYC).", "r²SCAN response to a field in VASP (again, by damped steps, as the Born charges had missed their sum rule) (101 atoms): 3,043 s on 16 vCPUs (Intel Xeon)."]}